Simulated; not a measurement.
{"series": "Guests making the same hops into vacancies of amorphous Ni₆₀Nb₄₀, in which only the guest changes", "guest": "Al", "host": "amorphous Ni₆₀Nb₄₀", "what": "One Al atom on a site of Nb or Ni, hopping into a vacancy of that site's element beside it. A real glass needn't diffuse by vacancies, which can close up, above all when it's warm.", "method": "Plane-wave PAW DFT in our DFT code, in neutral cells at the host's own lattice, with a Gaussian smearing of 0.1 eV and no vibrational terms. r²SCAN relaxed the atoms to about 0.025 eV/Å, and ran climbing-image elastic bands to 0.06, at the one k-point (¼, ¼, ¼) and without the program's default test that a top has only one unstable direction. Its energies are single points with a search for lower electronic states, on a shifted 2×2×2 mesh, with a smooth cutoff centred on 510 eV, and are extrapolated to no smearing. PBEsol and RPBE have the same structures, scaled to the host's volume in that functional, with no relaxation or search of their own, so a very low barrier can come out negative. They start from r²SCAN's state, or for a foreign guest from V to Ni afresh, with a moment on it.", "search": "The learned potential PET-MAD-S 1.6 tried 96 random vacancies, each with up to three of its nearest like atoms. 64 stayed open at both ends of a hop with a barrier, and each took its easiest such hop. r²SCAN ran 12 of them for the host's own atom, and these are among those that it confirmed. So they aren't a fair sample of all its sites, and probably favour that atom over a guest. A guest starts from that atom's band. The potential also relaxed three bowed paths for it, and r²SCAN ran the lowest that went another way, if that was about as low. Other neighbours' hops, and the vacancy's way back round the guest, weren't tried.", "definitions": "The substitution energy is that of exchanging a host atom for the guest, with both elements as reservoirs. It and the binding count from any lower state to which the host relaxed once its atom was put back (host_settled_by_eV). A vacancy's formation energy is against its own element too. The binding is positive where the guest makes the vacancy cheaper to form. The barrier is the path's top over its start. The activation over the host's own atom is the guest's barrier, less that atom's on the same hop and less the binding. An element's reference is its crystal, relaxed in each functional: face-centred cubic Al; body-centred cubic Nb; face-centred cubic Ni (μB an atom: 0.7 in r²SCAN, 0.6 in PBEsol, 0.7 in RPBE). A rate is (kT/h) exp(−barrier/kT), with that prefactor assumed, for a guest that is already at the start. It ignores the hop back, and so is no rate of diffusion. Neighbours lie within 0.45 Å of the sum of the two covalent radii. Charges and volumes are Bader's, and are null where the program warned of unstable basins at or beside the guest, and for Be, whose charges proved erratic. Moments are Hirshfeld's, and in a host that is otherwise no magnet a small one on the cell alone may be an artefact. atoms_near lists those within 3.6 Å of the guest, by their x, y and z from it in Å. band is at the one k-point, and gives each image's distance of the guest from its start in Å, and its energy in eV. Of the other bands, an unfinished one was usually stopped as too high, so its top is no saddle, and one to no well ends under 0.05 eV below its top. band's_warnings are the program's own codes. estimated_change_at_a_relaxed_volume_eV comes from the pressures and the bulk modulus, and isn't included in any value.", "lab_check": "This missed its check. In 14 cases in glasses of metals alone, changes between guests in the main method's mean activation over the host's own atom were set against those in measured activation energies of diffusion (Hahn et al., 1987; Dörner and Mehrer, 1991; Sharma et al., 1994; Faupel et al., 2003). They were off by a mean of 0.28 eV, or 99% of their measured size, and 3 of the 6 over 0.3 eV had the right sign. No barrier, binding, substitution energy or vacancy's energy was checked by itself.", "known_errors": "Sites differ, and one guest's barriers in one host scatter by a median 60% of their mean. A missed path leaves a barrier too high. Twice as many bowed paths from another seed moved 48 barriers by a mean of 0.000 eV (0.0% of their mean size). Going from the one k-point to the mesh moved 1309 barriers of voids and vacancies by a mean of 0.05 eV (5% of their mean size), and a 3×3×3 mesh then moved 16 voids' barriers by a mean of 0.02 eV (1% of their mean size). VASP's r²SCAN, on the same structures, differed from 23 barriers by a mean of 0.005 eV (0.5% of their mean size). The test of a top's order left 13 voids' barriers unchanged, 12 of them in metallic glasses. Three more, in trial cells of nitrides, gave no comparison, as the repeat found a lower start. No larger cell was tried.", "the_host": {"cells": "3 periodic cells with no surface, chosen from four or five for a low energy and no strong Bragg peak, though so small a cell can be partly ordered or demixed. Learned potentials quenched them from the melt (NEP89, under 1 GPa, at about 1, 2 and 6 K/ps). The learned PET-MAD-S 1.6 annealed each briefly and kept whichever of 580 or more local disturbances, swaps of unlike atoms among them, lowered it, and r²SCAN relaxed it to about zero stress. Such a glass can still settle further, and a deposited film can be more porous, less pure or crystalline.", "atoms_in_a_cell": {"Nb": 40, "Ni": 60}, "in_r²SCAN_without_spin": {"density_g_cm3": 8.9, "one_cell's_rough_bulk_modulus_GPa": 210, "states_at_the_Fermi_level_per_eV_and_atom": 0.9, "mean_Bader_charges_e": {"Nb": 0.94, "Ni": -0.62}}}, "over_the_hops": {"on_Nb_sites": {"substitution_energy_eV": {"count": 2, "mean": {"r²SCAN": -0.58, "PBEsol": -0.52, "RPBE": -0.52}, "r²SCAN's_range": [-0.59, -0.56], "r²SCAN's_standard_error": 0.01, "methods'_agreement_beyond_0.05_eV": {"on_each_member's_sign": {"agree": 2, "disagree": 0}, "on_each_pair's_order": {"agree": 0, "disagree": 0, "too_close_to_tell": 1}}}, "binding_to_the_vacancy_eV": {"count": 2, "mean": {"r²SCAN": -0.1, "PBEsol": -0.08, "RPBE": -0.05}, "r²SCAN's_range": [-0.19, -0.02], "r²SCAN's_standard_error": 0.08, "methods'_agreement_beyond_0.05_eV": {"on_each_member's_sign": {"agree": 1, "disagree": 0, "too_close_to_tell": 1}, "on_each_pair's_order": {"agree": 1, "disagree": 0}}}, "barrier_eV": {"count": 2, "mean": {"r²SCAN": 0.43, "PBEsol": 0.45, "RPBE": 0.46}, "r²SCAN's_range": [0.38, 0.49], "r²SCAN's_standard_error": 0.05, "methods'_agreement_beyond_0.05_eV": {"on_each_member's_sign": {"agree": 2, "disagree": 0}, "on_each_pair's_order": {"agree": 1, "disagree": 0}}}, "activation_over_the_host's_own_atom_eV": {"count": 2, "mean": {"r²SCAN": -0.26, "PBEsol": -0.33, "RPBE": -0.33}, "r²SCAN's_range": [-0.32, -0.21], "r²SCAN's_standard_error": 0.06, "methods'_agreement_beyond_0.05_eV": {"on_each_member's_sign": {"agree": 2, "disagree": 0}, "on_each_pair's_order": {"agree": 1, "disagree": 0}}}}, "on_Ni_sites": {"substitution_energy_eV": {"count": 2, "mean": {"r²SCAN": -0.23, "PBEsol": -0.08, "RPBE": -0.17}, "r²SCAN's_range": [-0.33, -0.13], "r²SCAN's_standard_error": 0.1, "methods'_agreement_beyond_0.05_eV": {"on_each_member's_sign": {"agree": 1, "disagree": 0, "too_close_to_tell": 1}, "on_each_pair's_order": {"agree": 1, "disagree": 0}}}, "binding_to_the_vacancy_eV": {"count": 1, "mean": {"r²SCAN": 0.01, "PBEsol": 0.05, "RPBE": 0.05}, "methods'_agreement_beyond_0.05_eV": {"on_each_member's_sign": {"agree": 0, "disagree": 0, "too_close_to_tell": 1}}}, "barrier_eV": {"count": 1, "mean": {"r²SCAN": 0.1, "PBEsol": 0.04, "RPBE": 0.03}, "methods'_agreement_beyond_0.05_eV": {"on_each_member's_sign": {"agree": 0, "disagree": 0, "too_close_to_tell": 1}}}, "activation_over_the_host's_own_atom_eV": {"count": 1, "mean": {"r²SCAN": -0.21, "PBEsol": -0.26, "RPBE": -0.2}, "methods'_agreement_beyond_0.05_eV": {"on_each_member's_sign": {"agree": 1, "disagree": 0}}}}}, "hops": [{"hop": 1, "cell": 1, "between_sites_of": "Nb", "barrier_eV": {"r²SCAN": 0.49, "PBEsol": 0.5, "RPBE": 0.54}, "end_over_start_eV": {"r²SCAN": -0.36, "PBEsol": -0.34, "RPBE": -0.2}, "substitution_energy_eV": {"r²SCAN": -0.56, "PBEsol": -0.52, "RPBE": -0.5}, "binding_to_the_vacancy_eV": {"r²SCAN": -0.02, "PBEsol": -0.02, "RPBE": 0.01}, "activation_over_the_host's_own_atom_eV": {"r²SCAN": -0.32, "PBEsol": -0.38, "RPBE": -0.38}, "barrier_of_the_host's_own_atom_eV": {"r²SCAN": 0.83, "PBEsol": 0.89, "RPBE": 0.91}, "vacancy's_formation_energy_with_no_guest_eV": {"r²SCAN": 2.83, "PBEsol": 2.92, "RPBE": 2.54}, "log10_of_the_hop's_rate_per_s": {"100 °C": {"r²SCAN": 6.3, "PBEsol": 6.2, "RPBE": 5.6, "spread": 0.7}, "400 °C": {"r²SCAN": 9.5, "PBEsol": 9.4, "RPBE": 9.1, "spread": 0.4}}, "in_r²SCAN": {"with_no_vacancy": {"distance_from_the_site_Å": 0.1, "neighbours": {"Nb": {"count": 7, "shortest_Å": 2.85, "mean_Å": 2.93}, "Ni": {"count": 5, "shortest_Å": 2.67, "mean_Å": 2.79}}, "charge_e": 0.64, "volume_Å³": 12.6, "moment_μB": 0.0}, "at_the_start": {"neighbours": {"Nb": {"count": 7, "shortest_Å": 2.81, "mean_Å": 3.01}, "Ni": {"count": 5, "shortest_Å": 2.62, "mean_Å": 2.75}}, "charge_e": 0.79, "volume_Å³": 12.4, "moment_μB": 0.0, "atoms_near": "Ni 2.01 -0.66 1.54; Ni 2.12 1.60 -0.66; Ni 1.32 -2.41 -0.10; Ni -1.95 1.57 -1.18; Nb 0.34 0.89 -2.64; Nb -0.37 -2.16 1.83; Ni -1.71 -0.65 -2.24; Ni 0.42 -1.77 -2.26; Nb 1.39 1.95 1.72; Nb -2.95 -0.44 0.11; Ni 0.22 0.26 3.01; Nb -1.82 2.01 1.50; Nb -1.33 -2.75 -0.77; Nb -0.28 3.23 -0.24; Ni -2.01 -0.33 2.58"}, "at_the_top": {"neighbours": {"Nb": {"count": 3, "shortest_Å": 2.82, "mean_Å": 3.02}, "Ni": {"count": 4, "shortest_Å": 2.38, "mean_Å": 2.42}}, "charge_e": 1.43, "volume_Å³": 10.6, "moment_μB": 0.0, "atoms_near": "Ni 0.18 -2.35 0.39; Ni 0.87 -0.59 2.15; Ni 1.06 2.12 -0.37; Ni -0.76 -1.52 -1.81; Nb -1.10 1.18 -2.31; Nb 0.23 2.10 2.09; Ni 1.46 -2.30 -1.65; Ni 2.59 -1.72 0.88; Nb -1.46 -1.82 2.27; Nb 3.18 0.79 1.37; Ni 1.57 1.57 -2.77; Nb -2.39 -2.64 -0.36"}, "moving_most_across_the_top": "the guest", "at_the_end": {"neighbours": {"Nb": {"count": 3, "shortest_Å": 2.89, "mean_Å": 2.97}, "Ni": {"count": 8, "shortest_Å": 2.5, "mean_Å": 2.63}}, "charge_e": 1.39, "volume_Å³": 9.6, "moment_μB": 0.0}, "jump_Å": 2.66, "neighbours_left_behind": 8, "other_atoms_that_moved_over_1_Å": [], "band": [[0.0, 0.0], [0.1, 0.01], [0.2, 0.03], [0.5, 0.21], [1.2, 0.49], [1.8, 0.29], [2.4, -0.05], [2.5, -0.16], [2.6, -0.28], [2.7, -0.34]], "moved_with_spin": false, "rise_in_the_cell's_pressure_from_start_to_top_GPa": 0.4, "estimated_change_at_a_relaxed_volume_eV": {"barrier": 0.02}}}, {"hop": 2, "cell": 1, "between_sites_of": "Nb", "barrier_eV": {"r²SCAN": 0.38, "PBEsol": 0.41, "RPBE": 0.37}, "end_over_start_eV": {"r²SCAN": -0.19, "PBEsol": -0.14, "RPBE": -0.15}, "substitution_energy_eV": {"r²SCAN": -0.59, "PBEsol": -0.53, "RPBE": -0.55}, "binding_to_the_vacancy_eV": {"r²SCAN": -0.19, "PBEsol": -0.14, "RPBE": -0.12}, "activation_over_the_host's_own_atom_eV": {"r²SCAN": -0.21, "PBEsol": -0.29, "RPBE": -0.29}, "barrier_of_the_host's_own_atom_eV": {"r²SCAN": 0.77, "PBEsol": 0.83, "RPBE": 0.78}, "vacancy's_formation_energy_with_no_guest_eV": {"r²SCAN": 2.2, "PBEsol": 2.27, "RPBE": 2.02}, "log10_of_the_hop's_rate_per_s": {"100 °C": {"r²SCAN": 7.8, "PBEsol": 7.4, "RPBE": 7.8, "spread": 0.4}, "400 °C": {"r²SCAN": 10.3, "PBEsol": 10.1, "RPBE": 10.3, "spread": 0.2}}, "in_r²SCAN": {"with_no_vacancy": {"distance_from_the_site_Å": 0.2, "neighbours": {"Nb": {"count": 5, "shortest_Å": 2.77, "mean_Å": 3.01}, "Ni": {"count": 8, "shortest_Å": 2.39, "mean_Å": 2.61}}, "charge_e": 1.49, "volume_Å³": 8.2, "moment_μB": 0.0}, "at_the_start": {"neighbours": {"Nb": {"count": 3, "shortest_Å": 2.76, "mean_Å": 2.9}, "Ni": {"count": 8, "shortest_Å": 2.42, "mean_Å": 2.63}}, "charge_e": 1.47, "volume_Å³": 8.4, "moment_μB": 0.0, "atoms_near": "Ni 1.58 0.27 -1.82; Ni 0.16 -1.97 -1.41; Ni 1.40 -0.37 2.15; Ni -0.95 -0.42 2.44; Ni -1.38 -2.14 0.81; Ni 2.06 -1.73 -0.10; Ni 0.92 2.54 -0.01; Nb -2.72 0.08 0.46; Ni -1.50 2.40 -0.21; Ni -0.51 -0.11 -2.90; Nb 2.88 0.63 0.38; Nb -0.52 2.09 2.06; Ni -2.17 -1.43 -1.52; Ni -2.37 1.11 -2.06; Nb 0.16 2.40 -2.42"}, "at_the_top": {"neighbours": {"Nb": {"count": 3, "shortest_Å": 2.94, "mean_Å": 3.03}, "Ni": {"count": 6, "shortest_Å": 2.32, "mean_Å": 2.46}}, "charge_e": 1.75, "volume_Å³": 8.0, "moment_μB": 0.0, "atoms_near": "Ni -1.20 0.24 1.97; Ni 1.87 -1.02 -0.98; Ni -0.23 -1.10 -2.08; Ni 1.21 0.89 1.91; Ni -2.02 -1.46 0.38; Ni 1.08 1.09 -2.35; Nb 2.53 1.47 -0.30; Nb -2.87 0.89 -0.21; Nb -0.73 2.75 1.31; Ni 3.10 -0.71 1.07; Ni -2.55 -0.61 -2.20; Ni 0.53 -3.29 -0.82; Ni 0.59 3.44 -0.72"}, "moving_most_across_the_top": "the guest", "at_the_end": {"neighbours": {"Nb": {"count": 4, "shortest_Å": 2.94, "mean_Å": 3.09}, "Ni": {"count": 7, "shortest_Å": 2.35, "mean_Å": 2.47}}, "charge_e": 1.78, "volume_Å³": 7.0, "moment_μB": 0.0}, "jump_Å": 2.61, "neighbours_left_behind": 6, "other_atoms_that_moved_over_1_Å": [], "band": [[0.0, 0.0], [0.2, 0.07], [0.6, 0.22], [1.1, 0.33], [1.8, 0.13], [2.4, -0.17], [2.6, -0.24]], "moved_with_spin": false, "rise_in_the_cell's_pressure_from_start_to_top_GPa": 0.59, "estimated_change_at_a_relaxed_volume_eV": {"barrier": 0.04}}}, {"hop": 3, "cell": 2, "between_sites_of": "Ni", "no_barrier": "The guest hardly rests at its start, as its path rises by under 0.05 eV, on the band or in the single points.", "no_binding": "The pair falls from its start with hardly any barrier, so that is no resting place.", "substitution_energy_eV": {"r²SCAN": -0.33, "PBEsol": -0.18, "RPBE": -0.27}, "barrier_of_the_host's_own_atom_eV": {"r²SCAN": 0.36, "PBEsol": 0.36, "RPBE": 0.3}, "vacancy's_formation_energy_with_no_guest_eV": {"r²SCAN": 2.02, "PBEsol": 2.16, "RPBE": 1.91}, "in_r²SCAN": {"with_no_vacancy": {"distance_from_the_site_Å": 0.1, "neighbours": {"Nb": {"count": 5, "shortest_Å": 2.68, "mean_Å": 2.79}, "Ni": {"count": 5, "shortest_Å": 2.33, "mean_Å": 2.43}}, "charge_e": 1.26, "volume_Å³": 8.4, "moment_μB": 0.0}, "at_the_start": {"neighbours": {"Nb": {"count": 5, "shortest_Å": 2.71, "mean_Å": 2.8}, "Ni": {"count": 4, "shortest_Å": 2.26, "mean_Å": 2.43}}, "charge_e": 1.0, "volume_Å³": 10.6, "moment_μB": 0.0, "atoms_near": "Ni 1.69 0.64 1.36; Ni -1.39 1.19 -1.62; Ni 2.23 0.38 -0.97; Ni 0.70 2.19 -1.09; Nb 0.39 -0.96 -2.50; Nb -1.51 -2.29 -0.13; Nb -2.50 0.76 0.86; Nb -0.51 -1.36 2.48; Nb 0.10 2.70 1.18; Ni -0.49 1.13 2.86; Nb -2.47 -0.75 -2.49"}}}, {"hop": 4, "cell": 3, "between_sites_of": "Ni", "barrier_eV": {"r²SCAN": 0.1, "PBEsol": 0.04, "RPBE": 0.03}, "end_over_start_eV": {"r²SCAN": -0.99, "PBEsol": -1.0, "RPBE": -0.84}, "substitution_energy_eV": {"r²SCAN": -0.13, "PBEsol": 0.03, "RPBE": -0.07}, "binding_to_the_vacancy_eV": {"r²SCAN": 0.01, "PBEsol": 0.05, "RPBE": 0.05}, "activation_over_the_host's_own_atom_eV": {"r²SCAN": -0.21, "PBEsol": -0.26, "RPBE": -0.2}, "barrier_of_the_host's_own_atom_eV": {"r²SCAN": 0.3, "PBEsol": 0.25, "RPBE": 0.17}, "vacancy's_formation_energy_with_no_guest_eV": {"r²SCAN": 1.45, "PBEsol": 1.59, "RPBE": 1.39}, "log10_of_the_hop's_rate_per_s": {"100 °C": {"r²SCAN": 11.6, "PBEsol": 12.3, "RPBE": 12.5, "spread": 0.9}, "400 °C": {"r²SCAN": 12.4, "PBEsol": 12.8, "RPBE": 13.0, "spread": 0.6}}, "in_r²SCAN": {"with_no_vacancy": {"distance_from_the_site_Å": 0.1, "neighbours": {"Nb": {"count": 7, "shortest_Å": 2.61, "mean_Å": 2.81}, "Ni": {"count": 4, "shortest_Å": 2.29, "mean_Å": 2.49}}, "charge_e": 1.11, "volume_Å³": 9.0, "moment_μB": 0.0}, "at_the_start": {"neighbours": {"Nb": {"count": 7, "shortest_Å": 2.62, "mean_Å": 2.81}, "Ni": {"count": 3, "shortest_Å": 2.29, "mean_Å": 2.48}}, "charge_e": 0.86, "volume_Å³": 10.7, "moment_μB": 0.0, "atoms_near": "Ni -0.67 -0.71 2.07; Ni 2.15 -0.62 -1.20; Ni -2.14 0.25 -1.48; Nb 0.03 -2.02 -1.67; Nb -0.18 1.86 -1.91; Nb 0.13 1.85 2.02; Nb 1.91 -0.75 1.84; Nb 2.26 1.68 -0.23; Nb -2.42 -1.45 0.30; Nb -0.14 -3.06 1.03"}, "at_the_top": {"neighbours": {"Nb": {"count": 6, "shortest_Å": 2.61, "mean_Å": 2.8}, "Ni": {"count": 2, "shortest_Å": 2.28, "mean_Å": 2.32}}, "charge_e": 1.02, "volume_Å³": 10.5, "moment_μB": 0.0, "atoms_near": "Ni -0.20 -1.19 1.93; Ni -1.72 -0.21 -1.61; Nb 0.34 1.44 -2.15; Nb 0.76 1.47 2.05; Nb 0.49 -2.29 -1.54; Nb -2.02 -1.95 0.23; Nb 2.25 -1.15 1.55; Nb 2.69 1.24 -0.38; Ni -1.74 2.32 -0.93; Ni 2.66 -1.02 -1.31; Ni 1.06 3.22 0.07; Nb -2.20 0.31 2.63; Ni -3.52 0.10 0.26"}, "moving_most_across_the_top": "the guest", "at_the_end": {"neighbours": {"Nb": {"count": 3, "shortest_Å": 2.68, "mean_Å": 2.7}, "Ni": {"count": 6, "shortest_Å": 2.24, "mean_Å": 2.39}}, "charge_e": 1.57, "volume_Å³": 7.0, "moment_μB": 0.0, "cell's_moment_μB": 1.3}, "jump_Å": 2.66, "neighbours_left_behind": 6, "other_atoms_that_moved_over_1_Å": ["Ni 1.1"], "band": [[0.0, 0.0], [0.7, 0.14], [1.2, -0.06], [1.9, -0.57], [2.2, -0.77], [2.5, -0.87], [2.7, -0.94]], "moved_with_spin": false, "rise_in_the_cell's_pressure_from_start_to_top_GPa": -0.07, "estimated_change_at_a_relaxed_volume_eV": {"barrier": 0.0}}}], "run_times": ["r²SCAN relaxations and elastic bands in our DFT code, for a hop into a vacancy, 7 runs (99 atoms): 23 to 43 s each on one H200.", "searches for lower electronic states, and single points in r²SCAN, PBEsol and RPBE, in our DFT code, 11 runs (99 to 100 atoms): 40 to 131 s each on one H200.", "a search for paths on the learned potential PET-MAD-S 1.6, 4 runs (99 atoms): 637 to 953 s each on 4 vCPUs (AMD EPYC).", "r²SCAN relaxations in our DFT code, of a guest on the host's site, 4 runs (100 atoms): 171 to 213 s each on 8 vCPUs (AMD EPYC).", "searches for lower electronic states, and single points in r²SCAN, PBEsol and RPBE, in our DFT code, 4 runs (100 atoms): 1,277 to 1,654 s each on 16 vCPUs (AMD EPYC).", "r²SCAN relaxations and elastic bands in our DFT code, for a hop into a vacancy (99 atoms): 496 s on 16 vCPUs (AMD EPYC).", "r²SCAN relaxation of an element's crystal in our DFT code, 3 runs (1 atoms): 6 to 9 s each on 8 vCPUs (AMD EPYC).", "PBEsol relaxation of an element's crystal in our DFT code, 3 runs (1 atoms): 5 to 7 s each on 8 vCPUs (AMD EPYC).", "RPBE relaxation of an element's crystal in our DFT code, 3 runs (1 atoms): 6 to 8 s each on 8 vCPUs (AMD EPYC)."]}